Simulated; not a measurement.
{"formula": "Gd2Mo3O12", "space_group": "Pba2", "property": "effective masses", "method": {"name": "r²SCAN without spin–orbit coupling or phonons, as the bare bands' conductivity masses, averaged over each edge's carriers at 300 K", "program": "The DFT code and BoltzTraP2 26.3.1"}, "notes": ["A carrier's mass is the harmonic mean over directions.", "The distance to the next band is the least at one k-point, among the states within 0.1 eV of the edge.", "Spin–orbit coupling on its heavy atoms can change the masses markedly.", "The moments are held in their order, which a real crystal may have lost at 300 K. Another order, even of nearly the same energy, can halve or double a heavy mass.", "Values are capped at 50 mₑ. A heavier mass is only rough, and the interpolation's noise can make it far too light.", "Coordinates of k are in the reciprocal axes of the conventional cell.", "The remaining notes are on the crystal's structure and ground state.", "A real form can lie above another if it is made at high pressure or temperature. DFT can also misrank two forms, as r²SCAN puts rutile above anatase, and hcp Co above bcc.", "In a wide-gap oxide of Ti, V, Nb, Ta, Mo or W, the gap in r²SCAN is typically 0 to 15% below the measured edge of absorption, by our tests.", "r²SCAN can choose the wrong magnetic order, or give one to a crystal that really has none."], "caution": "Some of these results are doubtful; see the notes after them.", "values": {"electron_mass_mₑ": 3.1, "electron_masses_by_direction_mₑ": {"along c": 2.3, "along b": 3.8, "along a": 3.8}, "electron_density_of_states_mass_mₑ": 2.8, "effective_density_of_conduction_states_at_300_K_per_cm3": 1.2e+20, "conduction_bottom_at": "Γ", "distance_to_the_next_conduction_band_of_its_spin_eV": 0.0, "hole_mass_mₑ": "over 50", "hole_masses_by_direction_mₑ": {"along a": 38, "along b": "over 50", "along c": "over 50"}, "hole_density_of_states_mass_mₑ": 24, "effective_density_of_valence_states_at_300_K_per_cm3": 2.9e+21, "valence_top_at": "zone-boundary point k = (0, 0.5, 0)", "distance_to_the_next_valence_band_of_its_spin_eV": 0.0}, "structure": {"cell": {"a": 10.405, "b": 10.445, "c": 10.711}, "sites": [["Gd", "4c", 0.0075, 0.1886, 0], ["Gd", "4c", 0.1888, 0.5048, 0.4744], ["Mo", "4c", 0.0031, 0.7931, 0.38], ["Mo", "4c", 0.2056, 0.5122, 0.0936], ["Mo", "4c", 0.242, 0.7573, 0.7367], ["O", "4c", 0.0066, 0.3718, 0.4279], ["O", "4c", 0.0223, 0.1958, 0.2184], ["O", "4c", 0.1142, 0.3877, 0.0283], ["O", "4c", 0.1162, 0.1172, 0.4564], ["O", "4c", 0.1233, 0.829, 0.8305], ["O", "4c", 0.1288, 0.9942, 0.0483], ["O", "4c", 0.1451, 0.182, 0.8351], ["O", "4c", 0.1697, 0.6441, 0.6373], ["O", "4c", 0.1567, 0.6643, 0.0421], ["O", "4c", 0.1585, 0.8458, 0.4175], ["O", "4c", 0.1833, 0.3748, 0.6435], ["O", "4c", 0.1925, 0.5107, 0.2566]], "relaxed_in": "r²SCAN", "starting_structure": "a calculated one from the Open Quantum Materials Database"}, "ground_state": {"method": "r²SCAN", "program": "dft", "energy_above_hull_meV_per_atom": 9, "magnetic_order": "antiferromagnetic", "kind_of_order_is_decided_in_this_method": false}, "notes_on_the_results": {"notes": ["Holes, whose edge lies at the zone-boundary point k = (0, 0.5, 0): 37.8 mₑ along a, 63 along b and 260 along c, with a harmonic mean of 65. Their density-of-states mass, with all bands and valleys, is 23.6 mₑ. Two bands of one spin meet at the edge, to within 5 meV.", "The conduction bottom may be gadolinium's empty 4f level, as it chiefly was in 13 of the 29 crystals with Gd and a gap over 4 eV whose edges we analysed. The electrons' masses then depend strongly on where that level falls, and in one repeat a second code's was nearly three times as heavy.", "The remaining notes are on the crystal's structure and ground state.", "The crystal lies 9 meV per atom above another structure of this formula, a measured one (COD 4002087) in space group C2/c.", "The magnetic order is undecided, since the lowest states are too close to rank with confidence."], "on_the_method": {"known_error": "We have no test on magnets or on bands as narrow as its electrons' and holes', whose masses depend strongly on the functional, and whose real carriers often hop as small polarons."}}, "run_times": {"this_property": ["r²SCAN single point with band energies, 13 runs (68 atoms, 36 k-points, spin-polarised): from 3.9 min (bands at 1 k-point) to 24 min (bands at 108 k-points) on 16 vCPUs (Intel Xeon), summing to 3.3 h.", "BoltzTraP2, band interpolation and Boltzmann transport (68 atoms, 64 bands, 489 irreducible k-points): 11 s on 4 vCPUs (AMD EPYC).", "Together these used 53 vCPU-hours."]}}